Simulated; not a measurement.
{"formula": "Nb4ZnC2Sb", "space_group": "P-6m2", "property": "optical response and colour of a metal", "method": {"name": "r²SCAN", "program": "dft", "known_error": "In our tests on 21 metals, its reflectance near 633 nm missed the measured one by 4 percentage points in the median, but by 19 to 28 in copper, TiN and AuAl₂, and in an earlier test by 38 in VN."}, "notes": ["The spectrum is that of independent particles, without local fields or spin–orbit coupling. The free electrons' damping isn't calculated, but taken as 0.1 eV. The transitions between bands are smeared by 0.1 eV, and their lifetimes, which would smooth peaks and dips, are left out.", "A reflectance is a flat surface's at normal incidence, and the colour is that of its mirror reflection in daylight. They and ε are means over polarisations. The film is free-standing and has that mean ε, and the sunlight is AM1.5G. The sphere is far smaller than the wavelength, and a value for a range is a mean over photon energy.", "The lowest plasmon is taken as the first energy at which ε₁ rises through zero with an ε₂ under 2, or under 5 if that zero is sharp. The strongest peak of energy loss can lie far higher. Over 8 eV ε₁ often grazes zero, so the plasmon can be many eV wide, and another zero could have counted. Its energy hasn't been tested against measurement."], "structure": {"cell": {"a": 3.256, "c": 13.242}, "sites": [["Nb", "2g", 0, 0, 0.336], ["Nb", "2h", "1/3", "2/3", 0.1617], ["Zn", "1a", 0, 0, 0], ["C", "2i", "2/3", "1/3", 0.2464], ["Sb", "1d", "1/3", "2/3", 0.5]], "relaxed_in": "r²SCAN", "starting_structure": "a calculated one from the Open Quantum Materials Database"}, "values": {"unscreened_plasma_energy_of_free_electrons_eV": 3.05, "least_unscreened_plasma_energy_over_polarisations_eV": 2.95, "polarisation_of_plasmon_and_onset": "none, as they are those of the mean ε", "lowest_plasmon_eV": 18.65, "interband_onset_eV": null, "reflectance_percent": {"450 nm": 50, "550 nm": 52, "633 nm": 55, "650 nm": 56}, "permittivity_at_633_nm": {"ε1": -0.79, "ε2": 22}, "interband_ε2": {"0.5 eV": 52, "0.75 eV": 53, "1 eV": 43, "1.25 eV": 35, "1.5 eV": 30, "2 eV": 21, "3 eV": 19, "5 eV": 12}, "plasmonic_quality_−ε1/ε2_at_633_nm": 0.04, "colour_CIELAB": {"L*": 77, "a*": 2, "b*": 2, "C*": 3}, "sunlight_absorbed_by_an_opaque_piece_percent": 43, "daylight_through_a_10_nm_film_percent": 23, "width_of_hyperbolic_range_eV": 0.0, "absorption_of_a_small_sphere_in_water_um2_per_um3": {"400 to 700 nm": 13, "700 to 1350 nm": 4.2}, "mean_interband_ε2_from_800_to_2500_nm": 42}, "ground_state": {"method": "r²SCAN", "program": "dft", "energy_above_hull_meV_per_atom": 107, "magnetic_order": "none"}, "notes_on_the_results": {"notes": ["The free electrons' plasma energy is 3.05 eV (3.0 across c and 3.2 along c). The mean ε₁ first rises through zero at 0.45 eV, but with an ε₂ of 64 that is too damped to count as a plasmon. The lowest zero that is sharp, or has little loss, is the plasmon at 18.65 eV.", "Up to 8 eV, the mean ε₂ of the transitions between bands has local peaks of 12 at 4.9 eV and 12 at 6.8 eV. It is already over 1 at 0.3 eV, the lowest energy that is looked at, so no onset is given. A clear window, in which it stays under 1 just above the plasmon, is looked for only where the plasmon lies under 5 eV.", "At 633 nm, by axis, ε is 1.6 + 18i across c and −5.7 + 31i along c. Depending on the polarisation, it reflects 50% across c and 64% along c, a contrast of 13 points by the unrounded values.", "The absorption of a small sphere of it in water has no strong, clear peak between 0.5 and 5 eV, but rises to 39 μm² per μm³ by 5 eV. The sphere's plasmon needs ε₁ near −3.5 and a small ε₂.", "From 1.88 eV to 3.37 eV, ε₁ is negative for one polarisation and positive for another, and that is the widest of several such stretches. But to count as hyperbolic it has to be larger in size than ε₂ in both, and no such range is 0.05 eV wide. Within that stretch it comes nearest at 2.84 eV, where ε is 6.8 + 18i across c and −3.9 + 15i along c."]}, "run_times": {"this_property": ["r²SCAN single point with independent-particle optics (8 atoms, 676 k-points, 103 bands, k·p interpolation between the k-points): 74 s on 4 vCPUs (Intel Xeon)."]}}